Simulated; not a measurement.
{"material": "amorphous Si₇₂Ca₂₈ oxynitride with 67% N", "family": "silicate glasses and oxynitrides", "design": {"base": "Si", "second": "Ca", "second_percent": 28, "third": null, "third_percent": 0, "fourth": null, "fourth_percent": 0, "nitrogen": 67}, "nominal_atomic_percent": {"Ca": 12.24, "N": 37.72, "O": 18.58, "Si": 31.46}, "method": "One cell of this glass, which learned potentials quenched from the melt and DFT then relaxed. One cell's values scatter about the glass's. Springs kept the hot anions from pairing. So fast a quench leaves more disorder than a real glass has, and the composition may really crystallise or unmix. VASP then calculated the cells in r²SCAN+rVV10 at one k-point, without spin. A cell counts as relaxed if no force is over 0.15 eV/Å. A learned potential proposes how the ions follow a strain or a field, and directions in which it slides are pinned. That can leave one cell's modulus a fifth too high. The moduli are Voigt's averages, an upper bound. Neighbours are counted within 1.32 times the cation's usual distance to its three nearest anions, and their means are over the cations. The mean bond length averages each kind of bond's median. The formation energy is from the elements' crystals and molecules, whose runs had their own cutoff and k-meshes, with no correction. The electrons' responses are plain r²SCAN's. The spectrum is of independent electrons on a finer mesh, with the empty bands raised by HSE06's shift. Tauc's line is fitted where α is 30,000 to 200,000 per cm, and no gap is given where it ends well below the cells' lowest transitions. The index is at 633 nm, from ε∞ in a finite field, with that spectrum's dispersion.", "check_against_measurements": {"summary": "Against measurements on dense films and bulk glasses of oxides and oxynitrides, this method's mean error, and its root-mean-square error in a change, were: density 1% low and 5% (45 cases); Young's modulus 18% low and 21% (29 cases); index 1% high and 3% (34 cases); dielectric constant κ 3% low and 37% (76 cases); Tauc gap 13% low and 23% (31 cases, and 1 with no value). Over amorphous materials of all sorts, they were 1% high and 2% for 50 bond lengths, and 1% high and 13% for 53 coordination numbers. No formation energy or thermal conductivity was compared.", "properties": {"density": {"bar": "met", "least_change_taken_as_resolved": "12%"}, "Young's modulus": {"bar": "missed, with an error in a change of 21% (23% among films), against a bar of 11% and 64% for predicting no change", "least_change_taken_as_resolved": "26%"}, "refractive index": {"bar": "missed, with an error in a change of 4.1% among films, against a bar of 3.5% and 19% for predicting no change", "least_change_taken_as_resolved": "7%"}, "dielectric constant κ": {"bar": "missed, with an error in a change of 37% (45% among films), against a bar of 15% and 90% for predicting no change", "least_change_taken_as_resolved": "45%"}, "Tauc gap": {"bar": "missed, with an error in a change of 23%, against a bar of 9% and 39% for predicting no change", "least_change_taken_as_resolved": "26%"}, "mean bond length": {"bar": "missed, with an error in a change of 2.7% among films, against a bar of 2% and 22% for predicting no change", "least_change_taken_as_resolved": "4%"}, "mean coordination number": {"bar": "missed, with an error in a change of 13% (15% among films), against a bar of 10% and 69% for predicting no change", "least_change_taken_as_resolved": "17%"}}}, "atoms_in_the_cell": {"Ca": 12, "N": 38, "O": 19, "Si": 32}, "density_g_per_cm3": 2.871, "youngs_modulus_gpa": 155.516, "mean_coordination": 4.5, "mean_bond_length_angstrom": 1.961, "formation_energy_ev_per_atom": -1.848, "static_dielectric_constant": 8.803, "refractive_index": 1.878, "tauc_gap_ev": 4.901, "bulk_modulus_gpa": 101.011, "shear_modulus_gpa": 62.537, "electronic_dielectric_constant": 3.432, "hse06_gap_between_levels_at_gamma_ev": 4.176, "failures": [], "structure_from_the_learned_potential": {"cubic_cell_side_angstrom": 10.85, "positions_angstrom": {"Ca": [[8.718, 3.297, 1.462], [5.359, 2.641, 10.0], [10.092, 8.832, 0.564], [2.59, 0.508, 1.999], [8.602, 7.939, 8.083], [1.08, 9.551, 8.028], [2.67, 4.633, 10.148], [0.363, 4.706, 6.739], [5.474, 8.568, 6.737], [5.488, 2.361, 2.594], [8.297, 10.01, 5.561], [2.468, 2.514, 4.558]], "N": [[4.956, 10.728, 5.965], [9.139, 1.688, 6.054], [5.556, 5.014, 5.005], [0.156, 0.675, 1.821], [3.737, 6.897, 0.205], [9.392, 3.781, 8.132], [8.743, 0.47, 3.664], [0.191, 0.961, 8.063], [6.829, 2.526, 4.544], [7.45, 5.941, 8.616], [2.515, 3.133, 8.536], [3.802, 9.453, 9.713], [2.943, 0.613, 7.992], [7.193, 3.613, 6.979], [6.312, 5.434, 10.721], [4.294, 3.986, 1.185], [4.488, 2.742, 6.434], [2.415, 7.268, 8.536], [5.606, 1.014, 8.414], [0.902, 7.353, 6.373], [4.734, 4.554, 8.675], [0.528, 5.292, 9.208], [3.02, 7.681, 2.429], [2.976, 5.162, 6.549], [1.034, 7.495, 0.239], [8.08, 7.666, 10.765], [9.065, 5.862, 6.351], [3.535, 7.258, 5.348], [5.494, 8.897, 1.083], [1.114, 2.321, 6.283], [3.094, 4.659, 3.798], [10.439, 2.489, 10.331], [8.237, 1.346, 8.694], [4.248, 0.733, 0.156], [10.637, 10.0, 6.145], [9.091, 4.903, 10.785], [6.711, 10.168, 10.211], [5.482, 6.424, 2.435]], "O": [[3.962, 9.475, 3.82], [10.025, 0.027, 10.325], [0.496, 0.903, 4.416], [5.136, 7.285, 8.79], [4.008, 1.131, 3.659], [6.712, 4.369, 2.383], [7.37, 9.793, 7.654], [1.4, 8.81, 4.191], [9.697, 7.958, 4.647], [6.243, 10.63, 3.454], [9.608, 2.7, 3.492], [7.387, 7.924, 5.795], [1.923, 5.26, 1.442], [10.559, 8.078, 9.025], [7.879, 6.158, 3.876], [1.71, 0.484, 10.493], [8.04, 9.652, 1.681], [2.168, 2.704, 2.22], [7.268, 1.436, 1.575]], "Si": [[7.927, 6.019, 10.389], [1.684, 1.875, 7.796], [4.551, 1.03, 7.133], [3.714, 7.753, 9.552], [6.421, 5.549, 3.591], [2.92, 8.252, 4.033], [0.273, 1.073, 0.249], [2.893, 4.144, 2.228], [8.43, 2.501, 7.421], [5.075, 10.111, 10.745], [6.009, 3.421, 5.737], [10.306, 1.125, 3.228], [2.421, 6.831, 6.777], [0.249, 8.54, 5.365], [3.181, 0.256, 9.698], [0.788, 6.94, 9.487], [4.828, 10.759, 4.326], [2.221, 6.855, 1.16], [3.817, 5.481, 5.025], [10.152, 4.196, 9.676], [6.972, 0.122, 8.7], [4.556, 7.594, 1.621], [5.548, 5.085, 1.316], [3.666, 3.892, 7.55], [5.781, 5.741, 9.091], [8.219, 4.941, 7.449], [8.402, 2.015, 4.527], [10.832, 0.951, 6.138], [7.541, 0.139, 2.504], [9.839, 1.222, 9.193], [8.515, 6.913, 5.187], [7.142, 8.917, 0.475]]}}, "structure_relaxed_by_dft": {"cubic_cell_side_angstrom": 10.862, "positions_angstrom": {"Ca": [[8.705, 3.307, 1.465], [5.413, 2.648, 10.023], [10.11, 8.829, 0.55], [2.594, 0.478, 1.998], [8.609, 7.948, 8.101], [1.083, 9.558, 8.019], [2.687, 4.644, 10.154], [0.353, 4.713, 6.764], [5.502, 8.588, 6.77], [5.466, 2.355, 2.586], [8.316, 10.024, 5.571], [2.451, 2.501, 4.564]], "N": [[4.949, 10.728, 5.976], [9.13, 1.687, 6.055], [5.559, 5.016, 5.013], [0.173, 0.662, 1.833], [3.745, 6.91, 0.209], [9.396, 3.789, 8.14], [8.752, 0.472, 3.662], [0.184, 0.965, 8.061], [6.814, 2.518, 4.539], [7.455, 5.939, 8.623], [2.531, 3.124, 8.566], [3.81, 9.465, 9.726], [2.948, 0.611, 8.0], [7.202, 3.618, 6.977], [6.318, 5.444, 10.737], [4.298, 3.999, 1.177], [4.486, 2.74, 6.438], [2.417, 7.274, 8.55], [5.629, 1.028, 8.408], [0.903, 7.384, 6.395], [4.739, 4.55, 8.697], [0.528, 5.298, 9.206], [3.008, 7.685, 2.434], [2.985, 5.165, 6.564], [1.041, 7.496, 0.229], [8.096, 7.676, 10.767], [9.086, 5.868, 6.36], [3.515, 7.253, 5.342], [5.5, 8.915, 1.085], [1.099, 2.351, 6.308], [3.102, 4.637, 3.806], [10.459, 2.489, 10.337], [8.253, 1.35, 8.709], [4.256, 0.744, 0.147], [10.652, 10.028, 6.147], [9.091, 4.898, 10.787], [6.718, 10.176, 10.21], [5.488, 6.439, 2.44]], "O": [[3.989, 9.461, 3.816], [10.037, 0.026, 10.343], [0.488, 0.935, 4.43], [5.141, 7.288, 8.799], [4.004, 1.117, 3.662], [6.709, 4.374, 2.386], [7.391, 9.809, 7.658], [1.407, 8.839, 4.205], [9.712, 7.972, 4.663], [6.255, 10.632, 3.464], [9.604, 2.707, 3.486], [7.403, 7.931, 5.817], [1.925, 5.257, 1.446], [10.574, 8.095, 9.035], [7.889, 6.176, 3.881], [1.708, 0.483, 10.508], [8.057, 9.67, 1.67], [2.195, 2.688, 2.212], [7.264, 1.443, 1.582]], "Si": [[7.933, 6.024, 10.398], [1.69, 1.88, 7.808], [4.55, 1.026, 7.144], [3.715, 7.766, 9.563], [6.425, 5.562, 3.598], [2.919, 8.258, 4.032], [0.27, 1.08, 0.263], [2.903, 4.142, 2.228], [8.435, 2.501, 7.429], [5.085, 10.13, 10.758], [6.011, 3.42, 5.738], [10.316, 1.128, 3.23], [2.424, 6.841, 6.78], [0.253, 8.567, 5.376], [3.179, 0.257, 9.71], [0.794, 6.948, 9.489], [4.833, 10.757, 4.331], [2.228, 6.858, 1.156], [3.819, 5.478, 5.03], [10.164, 4.201, 9.684], [6.99, 0.126, 8.71], [4.556, 7.614, 1.631], [5.549, 5.102, 1.318], [3.674, 3.886, 7.563], [5.786, 5.742, 9.103], [8.228, 4.943, 7.451], [8.394, 2.02, 4.525], [10.833, 0.976, 6.147], [7.549, 0.136, 2.505], [9.856, 1.22, 9.202], [8.532, 6.923, 5.198], [7.152, 8.928, 0.466]]}}, "run_times": ["melt and quench on the learned potential PET-MAD-S 1.6 (with VASP's single points, to correct its pressure), 6 runs (96 to 101 atoms): 5,130 to 8,223 s each on 4 vCPUs (AMD EPYC).", "r²SCAN+rVV10 relaxation in VASP, 6 runs (96 to 101 atoms): 300 to 851 s each on 16 vCPUs (AMD EPYC, Intel Xeon).", "r²SCAN response to a field in VASP, 4 runs (100 to 101 atoms): 817 to 1,579 s each on 16 vCPUs (AMD EPYC, Intel Xeon).", "r²SCAN+rVV10 force constants in VASP, 4 runs (100 to 101 atoms): 551 to 749 s each on 16 vCPUs (AMD EPYC, Intel Xeon).", "r²SCAN+rVV10 elastic constants in VASP, 6 runs (96 to 101 atoms): 514 to 1,214 s each on 16 vCPUs (AMD EPYC, Intel Xeon).", "HSE06 levels in VASP, 4 runs (100 to 101 atoms): 89 to 172 s each on 16 vCPUs (AMD EPYC, Intel Xeon).", "r²SCAN optical spectrum in VASP, 4 runs (100 to 101 atoms): 449 to 759 s each on 16 vCPUs (AMD EPYC, Intel Xeon)."]}